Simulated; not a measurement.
{"formula": "Y3Ni4", "space_group": "Cmcm", "property": "optical response and colour of a metal", "method": {"name": "r²SCAN", "program": "dft", "known_error": "In our tests on 21 metals, its reflectance near 633 nm missed the measured one by 4 percentage points in the median, but by 19 to 28 in copper, TiN and AuAl₂, and in an earlier test by 38 in VN."}, "notes": ["The spectrum is that of independent particles, without local fields or spin–orbit coupling. The free electrons' damping isn't calculated, but taken as 0.1 eV. The transitions between bands are smeared by 0.1 eV, and their lifetimes, which would smooth peaks and dips, are left out.", "A reflectance is a flat surface's at normal incidence, and the colour is that of its mirror reflection in daylight. They and ε are means over polarisations. The film is free-standing and has that mean ε, and the sunlight is AM1.5G. The sphere is far smaller than the wavelength, and a value for a range is a mean over photon energy.", "The lowest plasmon is taken as the first energy at which ε₁ rises through zero with an ε₂ under 2, or under 5 if that zero is sharp. The strongest peak of energy loss can lie far higher. Over 8 eV ε₁ often grazes zero, so the plasmon can be many eV wide, and another zero could have counted. Its energy hasn't been tested against measurement."], "caution": "The crystal's structure or ground state is in some doubt; see the notes after the results.", "structure": {"cell": {"a": 4.042, "b": 9.716, "c": 12.934}, "sites": [["Y", "4c", 0, 0.0022, 0.25], ["Y", "8f", 0, 0.2848, 0.1023], ["Ni", "4a", 0, 0, 0], ["Ni", "4c", 0, 0.7048, 0.25], ["Ni", "8f", 0, 0.429, 0.5847]], "relaxed_in": "r²SCAN", "starting_structure": "a calculated one from the Alexandria database"}, "values": {"unscreened_plasma_energy_of_free_electrons_eV": 2.49, "least_unscreened_plasma_energy_over_polarisations_eV": 1.47, "polarisation_of_plasmon_and_onset": "along a", "lowest_plasmon_eV": 13.13, "interband_onset_eV": null, "reflectance_percent": {"450 nm": 54, "550 nm": 57, "633 nm": 58, "650 nm": 58}, "permittivity_at_633_nm": {"ε1": -2.7, "ε2": 20}, "interband_ε2": {"0.5 eV": 71, "0.75 eV": 53, "1 eV": 41, "1.25 eV": 38, "1.5 eV": 28, "2 eV": 20, "3 eV": 13, "5 eV": 5.3}, "plasmonic_quality_−ε1/ε2_at_633_nm": 0.13, "colour_CIELAB": {"L*": 80, "a*": 0, "b*": 2, "C*": 2}, "sunlight_absorbed_by_an_opaque_piece_percent": 39, "daylight_through_a_10_nm_film_percent": 23, "width_of_hyperbolic_range_eV": 0.0, "absorption_of_a_small_sphere_in_water_um2_per_um3": {"400 to 700 nm": 16, "700 to 1350 nm": 4.5}, "mean_interband_ε2_from_800_to_2500_nm": 44}, "ground_state": {"method": "r²SCAN", "program": "dft", "energy_above_hull_meV_per_atom": 24, "magnetic_order": "none"}, "notes_on_the_results": {"notes": ["The free electrons' plasma energy is 2.49 eV (3.4 along a, 2.2 along b and 1.5 along c). The plasmon is given for light polarised along a, where the crystal conducts best. With the transitions between bands, the lowest plasmon lies at 13.13 eV, where that polarisation's ε₁ rises through zero and ε₂, with the free electrons' part, is 0.88.", "For light polarised along a, the ε₂ of the transitions between bands is already over 1 at 0.3 eV, the lowest energy that is looked at, so no onset is given. A clear window, in which it stays under 1 just above the plasmon, is looked for only where the plasmon lies under 5 eV.", "At 633 nm, by axis, ε is −6.9 + 17i along a, 3.3 + 23i along b and −4.4 + 21i along c. Depending on the polarisation, it reflects 60% along a, 54% along b and 59% along c, a contrast of 6 points.", "The absorption of a small sphere of it in water has no strong, clear peak between 0.5 and 5 eV, but rises to 95 μm² per μm³ by 5 eV. The sphere's plasmon needs ε₁ near −3.5 and a small ε₂.", "From 0.3 eV, the lowest energy that is looked at, to 2.21 eV, ε₁ is negative for one polarisation and positive for another. But to count as hyperbolic it has to be larger in size than ε₂ in both, and no such range is 0.05 eV wide. Within that stretch it comes nearest at 0.36 eV, where ε is −82 + 151i along a, 10 + 62i along b and 50 + 91i along c.", "The remaining notes are on the crystal's structure and ground state.", "Another structure of this formula, one built by analogy with a form of Y₃Co₄, in space group Immm, lies 15 meV per atom below the crystal."]}, "run_times": {"this_property": ["r²SCAN single point with independent-particle optics (14 atoms, 288 k-points, 144-point k-mesh for the optics, 253 bands, k·p interpolation between the k-points): 4.6 min on 4 vCPUs (AMD EPYC)."]}}